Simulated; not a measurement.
{"formula": "Sr3Pt2Au", "space_group": "Cmmm", "property": "plasma frequency and Fermi velocity", "method": {"name": "r²SCAN", "program": "The DFT code and BoltzTraP2 26.3.1", "known_error": "In our tests on 28 metals, its plasma frequencies missed the measured ones by 13% in the median and were mostly too high, most of all in the magnets Fe and FeSn, at 1.7 and 2.6 times the measured."}, "notes": ["BoltzTraP2 interpolated the bands from 602 irreducible k-points. The sums over the Fermi surface are at 300 K, without spin–orbit coupling. The plasma frequency is Drude's, unscreened. All electrons are taken to have one mean free path λ, which isn't calculated. Correlations that make electrons heavier are left out."], "values": {"plasma_frequency_eV": 4.45, "rms_fermi_velocity_1e5_m_per_s": 7.55, "resistivity_times_mean_free_path_1e-16_ohm_m2": 20.2, "lowest_plasma_frequency_eV": 4.22, "highest_plasma_frequency_eV": 4.59, "resistivity_times_mean_free_path_along_best_axis_1e-16_ohm_m2": 17.8, "resistivity_times_mean_free_path_along_worst_axis_1e-16_ohm_m2": 24.0}, "structure": {"cell": {"a": 5.253, "b": 15.669, "c": 3.714}, "sites": [["Sr", "2a", 0, 0, 0], ["Sr", "4i", 0, 0.327, 0], ["Pt", "4j", 0, 0.1628, 0.5], ["Au", "2c", 0.5, 0, 0.5]], "relaxed_in": "r²SCAN", "starting_structure": "a calculated one from the Alexandria database"}, "ground_state": {"method": "r²SCAN", "program": "dft", "energy_above_hull_meV_per_atom": 73, "magnetic_order": "none"}, "notes_on_the_results": {"notes": ["The plasma frequency is 4.59 eV along a, 4.53 along c and 4.22 along b, with a root mean square of 4.45. On their own k-mesh, these sums have 0.34 states per eV and atom at the Fermi level.", "The resistivity times λ is 17.8 × 10⁻¹⁶ Ω m² along c, 19.6 along a and 24.0 along b, with a harmonic mean of 20.2."]}, "run_times": {"this_property": ["r²SCAN single point with band energies (6 atoms, 288 k-points, bands at 100 k-points): 25 s on 4 vCPUs (AMD EPYC).", "r²SCAN single point with band energies, 4 runs (6 atoms, 288 k-points): from 9 s (bands at 224 k-points) to 13 s (bands at 602 k-points) on 16 vCPUs (AMD EPYC), summing to 40 s.", "BoltzTraP2, band interpolation and Boltzmann transport, 3 runs (6 atoms): from 10 s (5 bands, 100 irreducible k-points) to 12 s (4 bands, 602 irreducible k-points) on 4 vCPUs (AMD EPYC), summing to 33 s.", "Together these used 15 vCPU-minutes."]}}